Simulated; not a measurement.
{"formula": "PbO", "space_group": "P4/nmm", "property": "point defect", "of": {"defect": "Tl on Pb's site"}, "method": {"name": "HSE06 supercell at one k-point, with the atoms relaxed from where r²SCAN+rVV10 left them after a search in PBEsol, and corrected for its size, with r²SCAN+rVV10's changes of energy in a larger supercell of 100 atoms", "program": "VASP 6.6.1, with our DFT code for the band gap and the permittivities, and pydefect 0.10.1 for the correction", "known_error": "Only two deep acceptors' levels were checked, which were 0.06 and 0.13 eV deeper than measured; it binds localised holes less deeply than our study in r²SCAN, by up to 2 eV in the widest gaps; those tests had no larger supercell and no relaxation in the hybrid."}, "notes": ["Charges from +1 to −1 were calculated, in a supercell of 48 atoms whose images lie 10.2 Å apart. There, at one mean-value k-point, away from Γ, VASP relaxed seven defect structures with PBEsol, and then, with r²SCAN+rVV10, the best at each charge that the defect held. A relaxation stops, often at its first step in the second functional, once it is predicted to gain under 4 meV more in the first or 8 meV in the second, and that gain is counted. One that runs out of steps may have up to 50 meV left. The size correction (after Kumagai and Oba) uses a static permittivity of 8.5 to 19.5 by axis.", "Spin–orbit coupling is left out, and could move a level in the 6p shell of Tl by half an eV or more, though hardly one in its 6s shell.", "Only the nearest neighbours are listed, so longer bonds may be left out.", "The remaining notes are on the crystal's structure and ground state.", "The gap in r²SCAN+rVV10 is typically 20 to 30% too narrow, by our tests."], "caution": "Some of these results are doubtful; see the notes after them.", "values": {"host_band_gap_eV": 1.96, "stable_charges": [1, 0, -1], "further_charges_may_be_stable": true, "transition_levels": [{"charges": "+1/0", "above_valence_band_eV": 0.17, "below_conduction_band_eV": 1.79}, {"charges": "0/-1", "above_valence_band_eV": 0.37, "below_conduction_band_eV": 1.59}], "capture_of_a_carrier": {"charge_before": 0, "captures": "electron", "zero_phonon_line_eV": 1.59, "relaxation_energy_eV": 0.51, "mean_phonon_energy_meV": 40, "huang_rhys_factor": 12.7, "classical_barrier_to_nonradiative_capture_eV": 0.57, "emission_peak_if_radiative_eV": 1.08, "emission_width_at_300_K_eV": 0.42}}, "structure": {"origin_choice": 2, "cell": {"a": 3.979, "c": 5.012}, "sites": [["Pb", "2c", 0.25, 0.25, 0.2363], ["O", "2a", 0.75, 0.25, 0]], "relaxed_in": "r²SCAN+rVV10", "starting_structure": "a measured one from the Crystallography Open Database"}, "ground_state": {"method": "r²SCAN+rVV10", "program": "our DFT code", "energy_above_hull_meV_per_atom": 0, "magnetic_order": "none"}, "notes_on_the_results": {"notes": ["VASP then relaxed the perfect cell and four of the defect's structures in HSE06, on the same lattice but without dispersion forces. The perfect cell's atoms moved by up to 0.02 Å, which gained 0.07 eV, and the defect's structures were given the same moves beforehand. The valence-band top is the perfect cell's highest level, moved by r²SCAN's step from its k-point to the true top. The gap of 1.96 eV is HSE06's by our DFT code on r²SCAN's structure, plus the 0.07 eV by which relaxing widened it at the cell's k-point. These values leave out spin–orbit coupling, which narrows the ground state's gap by 0.05 eV.", "With r²SCAN+rVV10, VASP also relaxed the states that are stable or nearly so in a larger supercell, of 100 atoms whose images lie 12.9 Å apart, and corrected them likewise. That changed their energies by 0.00 eV at 0 and −0.01 eV at −1. HSE06 wasn't run in that cell, and its energies at those charges are given the same changes.", "As the Fermi level rises through the gap, the defect's charge goes from +1 to 0, then −1. (+1/0) lies 0.17 eV above the valence-band top and 1.79 eV below the conduction-band bottom. (0/−1) lies 0.37 eV above the valence-band top and 1.59 eV below the conduction-band bottom.", "Counting from the valence-band top, the study from r²SCAN+rVV10's energies, in HSE06's gap of 1.89 eV on r²SCAN's structure, has (0/−1) at 0.48 eV. That study's energy at a charge of 0 isn't plain r²SCAN's, whose self-interaction tends to spread a carrier. The trapped hole's energy is taken from its orbital, as calculated in the same structure without that carrier.", "At a charge of −1, it has 4 O at 2.50 Å, where Pb had 4 O at 2.31 Å. At a charge of 0, with one unpaired electron and 68% of the atoms' spin on one Tl and four O, it has 4 O at 2.34 Å, where Pb had 4 O at 2.31 Å. At a charge of +1, it has 4 O at 2.18 Å, where Pb had 4 O at 2.31 Å, and lies 0.3 Å off the site.", "The defect's own relaxation in HSE06 gained 0.17 eV at +1, 0.05 eV at 0 and 0.01 eV at −1. With self-interaction taken out, the study in r²SCAN traps a hole 0.48 eV from the valence-band top, at a charge of 0. Methods can differ by half an eV or more on such a carrier, even on one structure.", "At a charge of 0 the defect can capture an electron from the conduction-band bottom, which frees 1.59 eV. The atoms then move, by 3.0 amu^½ Å in mass-weighted distance, and give 0.51 eV to phonons, so the emission peaks at 1.08 eV. Of that relaxation, 0.19 eV is the correction for the cell's size, mostly for the ions' polarisation beyond it. The motion and its forces are only those within the cell. By the forces that set off that motion, the phonons' mean energy is 40 meV, and so the Huang–Rhys factor is 13. That makes the band 0.34 eV wide at half its height in the cold, and 0.42 eV at 300 K. The two states' parabolas cross 0.57 eV up, which is the classical barrier to capture without light. Any error in HSE06's gap passes into these energies. Stiff modes rule the phonons' mean energy, so the Huang–Rhys factor is a lower bound. In our one test, HSE06 put the emission of C in GaN 0.6 eV too low.", "No starting structure put a second hole into the first one's distortion, so a state with two may lie lower than any here, which would deepen its level or add one.", "The charge 0 is stable by only 0.10 eV, which is within this method's error, so it may not be stable at all."]}, "run_times": {"this_property": ["Our DFT code, r²SCAN single point, 2 runs (4 atoms): 4 s (108 k-points) and 4 s (490 k-points) on 4 vCPUs (Intel Xeon).", "Our DFT code, r²SCAN single point with band energies, 3 runs (4 atoms): from 3 s (108 k-points, bands at 89 k-points) to 5 s (216 k-points, bands at 4 k-points) on 4 vCPUs, summing to 12 s.", "Our DFT code, HSE06 single point with band energies (4 atoms, 108 k-points, bands at 1 k-point): 11 s on 16 vCPUs (AMD EPYC).", "Our DFT code, r²SCAN DFPT Γ-point phonons, permittivity and Born charges with their ground state (4 atoms, 192 k-points, further k-points of its own for the field's response): 22 s on 4 vCPUs (AMD EPYC).", "pydefect, finite-size charge corrections, 16 runs: 2 to 4 s each on 4 vCPUs (AMD EPYC), summing to 43 s.", "Its runs, timed or not, include those on the perfect crystal, and the semilocal search for the defect's structures."]}}